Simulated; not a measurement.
{"formula": "ScAlCO", "space_group": "P6_3mc", "property": "surface energy and band edges", "of": {"face": "(1 0 -1 1)", "terminations": ["Al, with C at 0.24 Å beneath it as cut", "O, with Sc at 0.16 Å beneath it as cut"]}, "method": {"name": "r²SCAN on a slab", "program": "dft"}, "notes": ["The cut breaks 8.8 Sc–C (2.34 Å), 5.8 Al–C (2.04 Å) and 5.8 Sc–O (2.17 Å) bonds per nm², besides 8.8 Sc–Al (2.89 Å) contacts, for the two new faces together.", "The slab's two sides differ, so its energy and stress are their means, and any pair of numbers is in the order of the terminations.", "The slab is bare and stoichiometric. A learned potential (PET-OMat) chose its cut.", "The remaining notes are on the crystal's structure and ground state.", "The gap in r²SCAN is typically 20 to 30% too narrow, by our tests."], "caution": "Some of these results are doubtful; see the notes after them.", "structure": {"cell": {"a": 3.245, "c": 10.177}, "sites": [["Sc", "2b", "1/3", "2/3", 0], ["Al", "2a", 0, 0, 0.2167], ["C", "2b", "1/3", "2/3", 0.6381], ["O", "2a", 0, 0, 0.3932]], "relaxed_in": "r²SCAN", "starting_structure": "a calculated one from the Materials Project", "slab": {"atoms": 48, "thickness_A": 16.3, "surface_cell": {"a": 3.24, "b": 10.68, "gamma": 81.3}}}, "values": {"mean_surface_energy_J_per_m2": null, "ionisation_energy_eV": null, "electron_affinity_eV": null}, "ground_state": {"method": "r²SCAN", "program": "dft", "energy_above_hull_meV_per_atom": 0, "magnetic_order": "none"}, "notes_on_the_results": {"notes": ["As cut, the slab has an electric field inside, from a polar cut or from charge that passes between its sides, and it wasn't relaxed. Another termination of this face needn't have one. Such a field tilts a slab's levels, and makes its energy depend on its thickness. So its figures are unreliable, and none is given as a value."], "on_the_method": {"known_error": "None applies, since it gives no value."}}, "run_times": {"this_property": ["The learned potential PET-OMat, first guess at the structure, which DFT may not use (8 atoms): 11 s on 4 vCPUs (Intel Xeon).", "The learned potential PET-OMat, screening and relaxations of candidate slabs, 5 runs (at most 128 atoms): from 39 s (1 face) to 6.1 min (12 faces) on 16 vCPUs, summing to 10 min.", "r²SCAN relaxation in a fixed cell, 4 runs (cell with vacuum): from 20 s (56 atoms, 6 k-points, 5 steps) to 42 s (88 atoms, 6 k-points, 5 steps) on 16 vCPUs, summing to 2.1 min.", "r²SCAN single point, 14 runs: from 6 s (8 atoms, 126 k-points) to 1.7 min (8 atoms, 2,295 k-points) on 4 vCPUs, summing to 8.1 min.", "r²SCAN single point, 10 runs (cell with vacuum): from 21 s (24 atoms, 289 k-points) to 2.1 min (64 atoms, 85 k-points) on 16 vCPUs (AMD EPYC), summing to 11 min.", "r²SCAN single point with band energies, 2 runs (cell with vacuum): 39 s (48 atoms, 14 k-points, bands at 23 k-points) and 88 s (88 atoms, 8 k-points, bands at 18 k-points) on 16 vCPUs (AMD EPYC).", "r²SCAN single point with band energies, 2 runs (8 atoms, bands at 1 k-point): 6 s (147 k-points) and 6 s (98 k-points) on 4 vCPUs (AMD EPYC).", "HSE06 single point with band energies (8 atoms, 147 k-points, bands at 2 k-points): 14 s on 16 vCPUs (AMD EPYC).", "HSE06 single point, 2 runs (cell with vacuum): 3.9 min (32 atoms, 8 k-points) and 8.8 min (56 atoms, 6 k-points) on 16 vCPUs (AMD EPYC).", "Together these used 11 vCPU-hours.", "These runs were for 7 cuts of its faces together."]}}